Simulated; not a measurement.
{"formula": "Mn5Si3O12", "space_group": "Ia-3d", "property": "a calculation that gave no result", "of": "relaxed structure and ground state", "method": {"name": "vdW-DF-cx", "program": "VASP 6.6.1", "in_general": "The crystal is relaxed with density functional theory in VASP, a plane-wave PAW code, using vdW-DF-cx, a nonlocal van der Waals functional, with spin. DFT starts from a learned potential's guess (PET-MAD or PET-OMat) where that lies near the starting structure, and from the starting structure too where the guess goes far. A few collinear magnetic orders are tried wherever a moment survives, and the relaxation keeps the starting symmetry unless such an order lowers it. All this is at 0 K, for perfectly ordered crystals, without zero-point energy, spin–orbit coupling or a Hubbard U. VASP gives the energies, forces and stresses, and our own optimiser moves the atoms and the cell, with the stress corrected for the finite cutoff."}, "notes": ["Its times may leave out other runs that it had begun."], "structure": {"relaxed_in": null, "starting_structure": "a measured one from the Crystallography Open Database", "before_relaxation": {"space_group": "Ia-3d", "cell": {"a": 11.801}, "sites": [["Mn", "16a", 0, 0, 0], ["Mn", "24c", 0.125, 0, 0.25], ["Si", "24d", 0.375, 0, 0.25], ["O", "96h", 0.0362, 0.0516, 0.6569]]}}, "notes_on_the_results": {"notes": ["It was stopped before it finished."]}, "run_times": {"this_calculation": ["The learned potential PET-OMat, first guess at the structure, which DFT may not use (80 atoms): 8 s on 4 vCPUs (Intel Xeon).", "VASP, vdW-DF-cx single point, 18 runs (80 atoms, spin-polarised): from 8.6 min (2×2×2 k-mesh, light settings) to 80 min (3×3×3 k-mesh, light settings) on 32 vCPUs, summing to 8.7 h.", "The learned potential PET-OMat, finite-difference Hessian to precondition DFT's relaxation, 4 runs (80 atoms): 10 to 29 s each on 4 vCPUs, summing to 80 s.", "VASP, vdW-DF-cx relaxation, 3 runs (80 atoms, 3×3×3 k-mesh, spin-polarised): from 44 min (4 steps) to 4.9 h (10 steps) on 32 vCPUs, summing to 7.0 h.", "VASP, vdW-DF-cx relaxation, unfinished (80 atoms, 4×4×4 k-mesh, spin-polarised): 10 h on 32 vCPUs (AMD EPYC).", "VASP, vdW-DF-cx single point with band energies, unfinished, 2 runs (80 atoms, 4×4×4 k-mesh, spin-polarised): 2.8 to 10 h each on 32 vCPUs (AMD EPYC).", "VASP, check of an input that wasn't run, unfinished: 2 s on 32 vCPUs (AMD EPYC).", "Together these used 1231 vCPU-hours."]}}